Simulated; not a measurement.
{"formula": "CsTcO4", "space_group": "Pnma", "property": "Seebeck coefficient against doping and temperature", "of": {"carriers": "electrons"}, "method": {"name": "Boltzmann equation at a constant relaxation time, on r²SCAN's bands with spin–orbit coupling", "program": "The DFT code and BoltzTraP2 26.3.1", "known_error": "In our only tests with gaps over 1 eV in r²SCAN, on three oxides and TiCoSb, whose gaps reach 2.2 eV, it fell short of all 14 measured coefficients, typically by a third. Our checks add no k-points between the lines that a note describes, so a value can occasionally be off by several times what they show, above all where many bands cross near an edge, as in a supercell."}, "notes": ["Each mass is that of one parabolic band with as many electrons and the same conductivity or Seebeck coefficient.", "The values without an axis are for grains of all orientations side by side.", "While one sign of carrier conducts, the coefficient depends on how the relaxation time changes with energy, and not on its length. The second set of values has scattering in proportion to the density of states, which in doped crystals missed measurements by more, nearly always falling short, and sometimes had the wrong sign.", "Doping only moves the Fermi level in the static crystal's bands, which is crude at 10²¹ per cm³. Phonon drag and polarons are left out, and whether the crystal can be so doped or so heated isn't calculated.", "The remaining notes are on the crystal's structure and ground state.", "The gap in r²SCAN is typically 20 to 30% too narrow, by our tests."], "caution": "Some of these results are doubtful; see the notes after them.", "structure": {"cell": {"a": 5.681, "b": 5.984, "c": 14.335}, "sites": [["Cs", "4c", 0.0286, 0.25, 0.1276], ["Tc", "4c", 0.4523, 0.25, 0.8812], ["O", "4c", 0.1289, 0.25, 0.522], ["O", "4c", 0.1616, 0.25, 0.9145], ["O", "8d", 0.0079, 0.0159, 0.684]], "relaxed_in": "r²SCAN", "starting_structure": "a calculated one from the Materials Project"}, "values": {"net_doping_per_cm3": [1e+18, 1e+19, 1e+20, 1e+21], "seebeck_coefficient_microvolt_per_K": {"300 K": [-699, -501, -308, -150], "600 K": [-810, -612, -414, -222], "900 K": [-846, -647, -449, -251]}, "seebeck_coefficient_with_scattering_by_density_of_states_microvolt_per_K": {"300 K": [-608, -410, -216, -44], "600 K": [-728, -529, -332, -140], "900 K": [-784, -586, -388, -191]}, "seebeck_coefficient_by_axis_microvolt_per_K": {"a": {"300 K": [-713, -515, -326, -186], "600 K": [-835, -637, -439, -246], "900 K": [-861, -663, -464, -266]}, "b": {"300 K": [-702, -504, -311, -148], "600 K": [-808, -610, -412, -219], "900 K": [-844, -645, -447, -249]}, "c": {"300 K": [null, null, null, null], "600 K": [null, null, null, null], "900 K": [null, null, null, null]}}, "conductivity_over_relaxation_time_1e18_per_ohm_m_s": {"300 K": [0.0045, 0.045, 0.43, 3.2], "600 K": [0.0021, 0.021, 0.2, 1.8], "900 K": [0.0013, 0.013, 0.13, 1.2]}, "conductivity_over_relaxation_time_by_axis_1e18_per_ohm_m_s": {"a": {"300 K": [0.0027, 0.027, 0.25, 2.0], "600 K": [0.0015, 0.015, 0.15, 1.4], "900 K": [0.001, 0.01, 0.1, 0.99]}, "b": {"300 K": [0.0076, 0.076, 0.73, 5.5], "600 K": [0.0035, 0.035, 0.35, 3.1], "900 K": [0.0022, 0.022, 0.22, 2.0]}, "c": {"300 K": [null, null, null, null], "600 K": [null, null, null, null], "900 K": [null, null, null, null]}}, "fermi_level_above_the_conduction_band_bottom_eV": {"300 K": [-0.15, -0.09, -0.02, 0.05], "600 K": [-0.38, -0.26, -0.14, -0.02], "900 K": [-0.63, -0.45, -0.27, -0.09]}, "conductivity_mass_in_electron_masses": {"300 K": [6.3, 6.3, 6.6, 8.9], "600 K": [14, 14, 14, 15], "900 K": [22, 22, 22, 23]}, "seebeck_mass_in_electron_masses": {"300 K": [4.9, 4.9, 5.1, 6.1], "600 K": [5.8, 5.8, 5.8, 5.8], "900 K": [5.1, 5.1, 5.1, 4.9]}, "highest_power_factor_over_relaxation_time_1e10_W_per_m_K2_s": {"300 K": 7.1, "600 K": 9.0, "900 K": 7.6}, "doping_at_that_power_factor_per_cm3": {"300 K": 1e+21, "600 K": 1e+21, "900 K": 1e+21}, "seebeck_coefficient_at_that_power_factor_microvolt_per_K": {"300 K": -150, "600 K": -222, "900 K": -251}, "gap_of_these_bands_eV": 4.04}, "ground_state": {"method": "r²SCAN", "program": "dft", "energy_above_hull_meV_per_atom": 0, "magnetic_order": "none"}, "notes_on_the_results": {"notes": ["The electrons are so heavy that they may hop rather than move in bands, which the calculation assumes.", "The bands have a gap of 4.04 eV, against a gap of 4.04 eV without spin–orbit coupling.", "The sums count the calculated bands' states within 1.2 eV of the band edges, with BoltzTraP2's limit on the Fermi function's argument (fd._FD_XMAX) set to 60. For the second set, our script finds the mean squared velocity at each energy in bins of 0.005 meV, on up to eight randomly shifted k-meshes.", "BoltzTraP2 interpolated the bands from 162 k-points that symmetry leaves distinct, and misses further points near the edges by about 2 meV. The crystal's lattice planes lie up to 14.3 Å apart, so each k-point near a band edge was put on a line of 16 across the zone, at right angles to those planes. As a check, the sums were repeated with lines of half as many, and with a Fourier series that is smoother from one line to the next, each time with other random shifts. That changes the given tables of Seebeck coefficients and conductivities by 3% or less, with a coefficient's size taken as at least 86 μV/K and at most 500. Any that it changes by over 5%, or doesn't give, is null, as is an axis's coefficient wherever its conductivity is. So is any mass or power factor that rests on one, or itself changes by over 10%, or whose best doping isn't settled.", "The highest power factor is sought among the dopings of 10¹⁷ to 10²¹ per cm³ that give the coefficient the carriers' own sign, and leave the Fermi level within 0.5 eV of the gap. At 300, 600 and 900 K it is still rising at one of those limits."]}, "run_times": {"this_property": ["r²SCAN+SOC single point with band energies, 2 runs (24 atoms, 18 k-points): 18 s (bands at 39 k-points) and 32 s (bands at 24 k-points) on 16 vCPUs.", "r²SCAN+SOC single point with band energies (24 atoms, 18 k-points, bands at 137 k-points): 3.4 min on 16 vCPUs (Intel Xeon).", "BoltzTraP2, band interpolation and Boltzmann transport, 3 runs (24 atoms, 32 bands): from 27 s (90 irreducible k-points) to 52 s (162 irreducible k-points) on 4 vCPUs (AMD EPYC), summing to 2.0 min.", "Together these used 75 vCPU-minutes."]}}